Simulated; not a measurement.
{"formula": "Sc5MgAl4", "space_group": "P4/mmm", "property": "electric field gradients and quadrupole couplings", "method": {"name": "r²SCAN", "program": "dft", "known_error": "In our tests on 74 crystals, 83 quadrupole couplings of various elements lay typically 10% from the measured ones, and within 25% four times in five, though small ones can be far off."}, "notes": ["The gradients are for atoms at rest. Vzz is the tensor's principal value of largest size. A coupling is the size of eQVzz/h, for the isotope's tabulated quadrupole moment Q (Stone, IAEA, INDC(NDS)-0833, 2021). A site's number counts its element's sites in the structure's order."], "caution": "Some of these results are doubtful; see the notes after them.", "structure": {"cell": {"a": 3.41, "c": 17.123}, "sites": [["Sc", "1a", 0, 0, 0], ["Sc", "2g", 0, 0, 0.1935], ["Sc", "2g", 0, 0, 0.3893], ["Mg", "1d", 0.5, 0.5, 0.5], ["Al", "2h", 0.5, 0.5, 0.0966], ["Al", "2h", 0.5, 0.5, 0.2925]], "relaxed_in": "r²SCAN", "starting_structure": "a calculated one from the Materials Project"}, "values": {"sites": {"Sc1": {"Vzz_1e21_V_per_m2": -0.1, "asymmetry": 0.0, "isotope": "45Sc", "quadrupole_coupling_size_MHz": 0.552, "highest_NQR_line_MHz": 0.118}, "Sc2": {"Vzz_1e21_V_per_m2": -0.26, "asymmetry": 0.0, "isotope": "45Sc", "quadrupole_coupling_size_MHz": 1.36, "highest_NQR_line_MHz": 0.291}, "Sc3": {"Vzz_1e21_V_per_m2": 0.22, "asymmetry": 0.0, "isotope": "45Sc", "quadrupole_coupling_size_MHz": 1.19, "highest_NQR_line_MHz": 0.255}, "Mg": {"Vzz_1e21_V_per_m2": 0.88, "asymmetry": 0.0, "isotope": "25Mg", "quadrupole_coupling_size_MHz": 4.22, "highest_NQR_line_MHz": 1.27}, "Al1": {"Vzz_1e21_V_per_m2": -0.02}, "Al2": {"Vzz_1e21_V_per_m2": -0.55, "asymmetry": 0.0, "Vzz_axis": "along c", "isotope": "27Al", "quadrupole_coupling_size_MHz": 1.95, "highest_NQR_line_MHz": 0.584}}}, "ground_state": {"method": "r²SCAN", "program": "dft", "energy_above_hull_meV_per_atom": 20, "magnetic_order": "none"}, "notes_on_the_results": {"notes": ["By Löwdin's projections, Al1's p orbital along the axis of Vzz holds 0.83 electrons, and the two across it 0.84 each on average; Al2's p orbital along the axis of Vzz holds 0.95 electrons, and the two across it 0.84 each on average. These counts move charge from anions to cations, so they compare only between sites with like neighbours, and to about 0.03 electron. In our tests an imbalance of under 0.2 electron followed the gradient poorly.", "At Sc1, Sc2, Sc3 and Mg, a coarser mesh of k-points may change the gradient by up to a quarter, or by 0.04 × 10²¹ V/m² where it is small.", "At Al1 the asymmetry comes out as 0.00, with Vzz along c, and 27Al's coupling and highest NQR line as 0.063 and 0.019 MHz. Only Vzz is given as a value, and it shows only that the gradient is near zero, since in a metal so small a one may be mostly the k-mesh's noise."]}, "run_times": {"this_property": ["r²SCAN single point with electric field gradients, 2 runs (10 atoms): 7 s (1,014 k-points) and 12 s (1,944 k-points) on 16 vCPUs (AMD EPYC).", "r²SCAN single point (10 atoms, 400 k-points): 18 s on 4 vCPUs (AMD EPYC).", "Together these used 6.3 vCPU-minutes."]}}